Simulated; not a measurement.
{"formula": "CoFeO(BO3)", "space_group": "Pnma", "property": "magnetic ordering temperature, exchange couplings and magnons", "method": {"name": "r²SCAN+U (U = 2.3 eV on Co and 2.5 eV on Fe) fit to collinear orders' energies, with a classical Monte Carlo", "program": "The DFT code and UppASD 6.0.2", "known_error": "On oxides and fluorides with a U it was mostly too low, and came within a quarter of the measured ordering temperature for 7 of 9 in our first test but only 1 of 11 in a second, where it gave 0.1 to 2 times the measured one, and it was far too high for a ferromagnetic iodide."}, "notes": ["These values belong to the calculated collinear order, which may well not be the real one, and another order would have others.", "The couplings are from the energies of collinear orders, with the relaxed crystal held. 23 runs were made, in cells of up to 56 atoms. The k-meshes have 16 to 32 points.", "The Curie–Weiss temperature is much rougher than an ordering temperature, and can have the wrong sign where couplings compete.", "A coupling's neighbours are the number of such pairs that an atom of its first site has, on average.", "With a U the couplings and magnons may still be too strong. Classical spins order too low, which can hide that in the temperature.", "The remaining notes are on the crystal's structure and ground state.", "In our tests on oxides, the gap in r²SCAN with a U missed measured ones by 0.5 eV on average, and was about as often too wide as too narrow.", "r²SCAN+U can choose the wrong magnetic order, or give one to a crystal that really has none."], "caution": "Some of these results are doubtful; see the notes after them.", "structure": {"cell": {"a": 9.334, "b": 3.114, "c": 9.394}, "sites": [["Co", "4c", 0.1015, 0.25, 0.1855], ["Fe", "4c", 0.1174, 0.25, 0.5679], ["B", "4c", 0.1682, 0.25, 0.8708], ["O", "4c", 0.0077, 0.25, 0.3837], ["O", "4c", 0.0243, 0.25, 0.8703], ["O", "4c", 0.2426, 0.25, 1.0001], ["O", "4c", 0.2447, 0.25, 0.7436]], "relaxed_in": "r²SCAN+U (U = 2.3 eV on Co and 2.5 eV on Fe)", "starting_structure": "a calculated one from the Alexandria database"}, "values": {"curie_temperature_K": null, "mean_field_temperature_K": null, "curie_weiss_temperature_K": -175, "model_keeps_the_order": null, "magnon_bandwidth_meV": null, "mean_spins_with_what_they_induce_μB": {"Co": 3.0, "Fe": 5.0}, "chief_couplings": [{"pair": "Fe–Fe", "distance_Å": 2.98, "neighbours": 2, "spins": "parallel", "J_meV": 3.2}, {"pair": "Fe–Fe", "distance_Å": 3.11, "neighbours": 2, "spins": "parallel", "J_meV": -9.6}, {"pair": "Co–Co", "distance_Å": 3.11, "neighbours": 2, "spins": "parallel", "J_meV": 2.4}, {"pair": "Co–Co", "distance_Å": 4.82, "neighbours": 2, "spins": "parallel", "J_meV": -1.3}, {"pair": "Co–Fe", "distance_Å": 3.46, "neighbours": 2, "spins": "opposed", "J_meV": -8.4}, {"pair": "Co–Fe", "distance_Å": 3.59, "neighbours": 1, "spins": "opposed", "J_meV": -19.1}, {"pair": "Co–Fe", "distance_Å": 5.11, "neighbours": 1, "spins": "opposed", "J_meV": -5.4}]}, "ground_state": {"method": "r²SCAN+U", "program": "dft", "energy_above_hull_meV_per_atom": 25, "magnetic_order": "ferrimagnetic"}, "notes_on_the_results": {"notes": ["They are fitted to E = −Σ J e·e over pairs of unit vectors, so a positive J favours parallel spins. There are 16 couplings, out to 5.8 Å, which take in those of longer bonds. Of the couplings, 9 are too small to tell from none, and taken as none. The fit has no separate term for 3 bonds within that reach, the shortest at 5.32 Å, so their couplings are either missing or taken in by others. The model lacks a coupling between spins two steps apart along a row of neighbours, at 6.2 Å, which no order in a merely doubled cell can show. The fit misses the energies by 0.80 meV per spin, where those energies span 41 meV per spin. So large a misfit could hide weak couplings that matter, so the results are rough.", "All of one atom's couplings add up to: Co +43.6, Fe +28.7 meV. In such a sum each counts as positive where it favours this order. In the model, parallel spins lie 41 meV per spin above this order, with the structure held.", "Cooled in UppASD, the model ends in a spiral or canted state, 0.64 meV per spin below this order. That gain is 3.4% of the cooled state's energy. In that state the Fe–Fe pairs at 3.11 Å that are parallel in this order have a mean cosine of 0.00, and the Co–Fe pairs at 3.46 Å that are opposed in this order have a mean cosine of −0.70. The gain is under twice what the fit misses its own energies by, so it doesn't show which state is really lower.", "In a classical Monte Carlo (UppASD) the cooled state orders at 33 K, against 147 K in mean field. Since that state isn't the collinear order that was calculated, neither of its temperatures is given as a value. In a ferrimagnet the Curie–Weiss temperature describes only the susceptibility far above the transition, and says little about the transition itself.", "With the same couplings, quantum spins that all had one S would have mean-field and Curie–Weiss temperatures (S + 1)/S times as large as these classical ones. But the model's moments differ in size, and if the real spins do too, no such factor holds.", "The remaining notes are on the crystal's structure and ground state.", "In rougher runs, whose k-points may differ, another magnetic order lies only 1.4 meV per Co or Fe atom above the one that is given, and has a gap in r²SCAN+U that is about 0.4 eV wider."]}, "run_times": {"this_property": ["r²SCAN+U single point, 10 runs (28 atoms, 32 k-points, spin-polarised): 25 to 49 s each on 4 vCPUs (AMD EPYC), summing to 6.1 min.", "r²SCAN+U single point, 13 runs (56 atoms, spin-polarised): from 14 s to 37 s (both of those: 16 k-points) on 16 vCPUs (AMD EPYC), summing to 5.0 min.", "UppASD, classical Heisenberg Monte Carlo temperature scan with the model's ground state (8 spins and 32 couplings per cell, supercells of some thousands of spins): 28 s on 16 vCPUs (AMD EPYC).", "Together these used 1.9 vCPU-hours."]}}